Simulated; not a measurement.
{"formula": "TlGeClF2", "space_group": "P2_1/m", "property": "band gap", "method": {"name": "HSE06, without phonons or spin–orbit coupling, but for the values that name the coupling", "program": "dft", "known_error": "In our tests on ten halides of Tl or Pb, HSE06 without spin–orbit coupling missed the measured gap by 0.3 eV on average, either way."}, "notes": ["HSE06's band edges were sought on its k-mesh, at points where the ground state's bands lie at or near their edges, and where its own levels pointed to a narrower gap. So a place that symmetry doesn't fix is usually taken from those bands, and is only rough.", "The change that spin–orbit coupling makes to the gap is from HSE06 made self-consistent with it.", "In our tests on five halides of Tl or Pb, HSE06's gap with the coupling was 0.4 to 1.0 eV narrower than the measured one.", "Coordinates of k are in the reciprocal axes of the conventional cell."], "values": {"band_gap_eV": 4.32, "gap_type": "indirect", "valence_top_at": "zone-boundary point k = (0.5, 0, 0)", "conduction_bottom_at": "near k = (0.43, 0.43, 0.06)", "least_direct_gap_eV": 4.46, "least_direct_gap_at": "near k = (0.41, 0.02, 0.04)", "band_gap_with_spin_orbit_eV": 4.16, "least_direct_gap_with_spin_orbit_eV": 4.3}, "structure": {"cell": {"a": 5.458, "b": 5.954, "c": 7.191, "beta": 111.51}, "sites": [["Tl", "2e", 0.1924, 0.25, 0.3351], ["Ge", "2e", 0.3516, 0.25, 0.885], ["Cl", "2e", 0.773, 0.25, 0.8439], ["F", "4f", 0.2304, 0.0297, 0.6953]], "relaxed_in": "r²SCAN+rVV10", "starting_structure": "a calculated one, made by putting other elements into a structure from the Materials Project or the Crystallography Open Database and relaxing it with the learned potential PET-OMat"}, "ground_state": {"method": "r²SCAN+rVV10", "program": "dft", "energy_above_hull_meV_per_atom": 57, "band_gap_eV": 3.71, "band_gap_with_spin_orbit_eV": 3.53, "magnetic_order": "none"}, "run_times": {"this_property": ["HSE06 single point with band energies, 2 runs (10 atoms): 22 s (24 k-points, bands at 7 k-points) and 27 s (3×3×3 k-mesh, bands at 4 k-points) on 16 vCPUs (Intel Xeon).", "HSE06+SOC single point with band energies (10 atoms, 3×3×3 k-mesh, bands at 4 k-points): 84 s on 16 vCPUs (Intel Xeon).", "Together these used 35 vCPU-minutes."]}}